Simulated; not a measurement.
{"formula": "Ni5MnO4(BO3)2", "space_group": "Pmc2_1", "property": "Bader charges", "method": {"name": "r²SCAN+U (U = 2.4 eV on Ni and 1.7 eV on Mn), with Bader's analysis of the density", "program": "our DFT code", "known_error": "In our tests on over 100 crystals, our DFT code's and VASP's mean charges of an element differed by 0.01 e in the median, and by about 0.3 e at most, in perchlorates, where our DFT code's match a calculation with all the electrons."}, "notes": ["Sites are numbered by element in the order of the structure's list, and are given only where an element's atoms differ by 0.05 e or more.", "A Bader charge is not an oxidation state: in a salt it's usually smaller, and in an alloy it also counts how the atoms share the space.", "Our own script averages the atoms' charges, and gives any maximum of the density on a bond between two like atoms of a non-metal or metalloid to those atoms.", "Electrons between the atoms, as in an electride, count as an atom's unless the density has a maximum there.", "The remaining notes are on the crystal's structure and ground state.", "r²SCAN+U can choose the wrong magnetic order, or give one to a crystal that really has none."], "caution": "The crystal's structure or ground state is in some doubt; see the notes after the results.", "structure": {"cell": {"a": 2.959, "b": 9.141, "c": 12.315}, "sites": [["Ni", "2a", 0, 0.2441, 0], ["Ni", "2a", 0, 0.2456, 0.2782], ["Ni", "2a", 0, 0.2477, 0.5613], ["Ni", "2b", 0.5, 0.0093, 0.1656], ["Ni", "2b", 0.5, 0.2451, 0.779], ["Mn", "2b", 0.5, 0.4911, 0.3946], ["B", "2b", 0.5, 0.0265, 0.419], ["B", "2b", 0.5, 0.4761, 0.1412], ["O", "2a", 0, 0.1349, 0.7013], ["O", "2a", 0, 0.141, 0.137], ["O", "2a", 0, 0.3621, 0.4228], ["O", "2a", 0, 0.3702, 0.8591], ["O", "2b", 0.5, 0.1016, 0.3224], ["O", "2b", 0.5, 0.1009, 0.5158], ["O", "2b", 0.5, 0.1255, 0.9198], ["O", "2b", 0.5, 0.3741, 0.6398], ["O", "2b", 0.5, 0.399, 0.0446], ["O", "2b", 0.5, 0.3991, 0.2375]], "relaxed_in": "r²SCAN+U (U = 2.4 eV on Ni and 1.7 eV on Mn)", "starting_structure": "a calculated one from the Materials Project"}, "values": {"mean_charges_e": {"Ni": 1.37, "Mn": 1.88, "B": 2.41, "O": -1.36}, "charges_of_unlike_sites_e": {"O1": -1.19, "O2": -1.11, "O3": -1.17, "O4": -1.23, "O5": -1.48, "O6": -1.48, "O7": -1.47, "O8": -1.49, "O9": -1.46, "O10": -1.47}, "mean_basin_volumes_Å3": {"Ni": 8.4, "Mn": 7.5, "B": 1.5, "O": 11.4}}, "ground_state": {"method": "r²SCAN+U", "program": "our DFT code", "energy_above_hull_meV_per_atom": 3, "magnetic_order": "ferrimagnetic", "kind_of_order_is_decided_in_this_method": false}, "notes_on_the_results": {"notes": ["The remaining notes are on the crystal's structure and ground state.", "The magnetic order is undecided, since the lowest states are too close to rank with confidence.", "The ground state's Fermi level lies about 1.7 eV below a gap of about 0.7 eV, with 4 holes between them for every 36 atoms.", "The crystal comes out as a metal with its U, which suits insulators: a U favours moments, and an order of charges or orbitals that would open a gap can be missed."]}, "run_times": {"this_property": ["Our DFT code, r²SCAN+U single point with Bader charges (36 atoms, 288 k-points, spin-polarised): 4.6 min on 16 vCPUs (AMD EPYC)."]}}